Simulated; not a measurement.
{"material": "amorphous In₅₀Zn₅₀ oxide", "family": "amorphous oxide semiconductors", "design": {"base": "Zn", "second": "In", "second_percent": 50, "third": null, "third_percent": 0, "fourth": null, "fourth_percent": 0}, "nominal_atomic_percent": {"In": 22.22, "O": 55.56, "Zn": 22.22}, "method": "One cell of this glass, which learned potentials quenched from the melt and DFT then relaxed. One cell's values scatter about the glass's. Springs kept the hot anions from pairing. So fast a quench leaves more disorder than a real glass has, and the composition may really crystallise or unmix. VASP then calculated the cells in r²SCAN+rVV10 at one k-point, without spin. A cell counts as relaxed if no force is over 0.15 eV/Å. A learned potential proposes how the ions follow a strain or a field, and directions in which it slides are pinned. That can leave one cell's modulus a fifth too high. The moduli are Voigt's averages, an upper bound. Neighbours are counted within 1.32 times the cation's usual distance to its three nearest anions, and their means are over the cations. The mean bond length averages each kind of bond's median. The formation energy is from the elements' crystals and molecules, whose runs had their own cutoff and k-meshes, with no correction. The electrons' responses are plain r²SCAN's. ε∞ is from our DFT code, by perturbation theory on a 3×3×3 mesh, with the cells as VASP had relaxed them. The ions' part of κ is VASP's, with Born charges from a finite field at one k-point. The spectrum is VASP's, of independent electrons on a 3×3×3 mesh, with the empty bands raised by HSE06's shift. Tauc's line is fitted where α is 30,000 to 200,000 per cm, and no gap is given where it ends well below the cells' lowest transitions. The index is at 633 nm, from our DFT code's ε∞, with that spectrum's dispersion.", "check_against_measurements": {"summary": "Against measurements on dense films and bulk glasses of oxides and oxynitrides, this method's mean error, and its root-mean-square error in a change, were: density 1% low and 5% (45 cases); Young's modulus 18% low and 21% (29 cases); index 1% high and 3% (34 cases); dielectric constant κ 3% low and 37% (76 cases); Tauc gap 13% low and 23% (31 cases, and 1 with no value). Over amorphous materials of all sorts, they were 1% high and 2% for 50 bond lengths, and 1% high and 13% for 53 coordination numbers. No formation energy or thermal conductivity was compared. Those cases had ε∞ from VASP's finite field at one k-point, so the index and κ with our DFT code's ε∞ haven't been compared with measurements.", "properties": {"density": {"bar": "met", "least_change_taken_as_resolved": "12%"}, "Young's modulus": {"bar": "missed, with an error in a change of 21% (23% among films), against a bar of 11% and 64% for predicting no change", "least_change_taken_as_resolved": "26%"}, "refractive index": {"bar": "missed, with an error in a change of 4.1% among films, against a bar of 3.5% and 19% for predicting no change", "least_change_taken_as_resolved": "7%"}, "dielectric constant κ": {"bar": "missed, with an error in a change of 37% (45% among films), against a bar of 15% and 90% for predicting no change", "least_change_taken_as_resolved": "57%"}, "mean bond length": {"bar": "missed, with an error in a change of 2.7% among films, against a bar of 2% and 22% for predicting no change", "least_change_taken_as_resolved": "4%"}, "mean coordination number": {"bar": "missed, with an error in a change of 13% (15% among films), against a bar of 10% and 69% for predicting no change", "least_change_taken_as_resolved": "17%"}}}, "atoms_in_the_cell": {"In": 22, "O": 55, "Zn": 22}, "density_g_per_cm3": 6.304, "youngs_modulus_gpa": 107.952, "mean_coordination": 4.705, "mean_bond_length_angstrom": 2.082, "formation_energy_ev_per_atom": -1.671, "static_dielectric_constant": 14.219, "refractive_index": 2.243, "bulk_modulus_gpa": 110.287, "shear_modulus_gpa": 40.375, "electronic_dielectric_constant": 4.544, "hse06_gap_between_levels_at_gamma_ev": 1.933, "failures": [], "structure_from_the_learned_potential": {"cubic_cell_side_angstrom": 10.86, "positions_angstrom": {"In": [[0.065, 8.678, 9.763], [0.616, 1.046, 2.039], [7.729, 10.094, 7.738], [10.064, 2.306, 4.521], [7.884, 8.247, 10.52], [5.489, 8.959, 2.385], [8.627, 10.609, 1.849], [3.168, 6.765, 3.588], [7.819, 5.208, 10.109], [7.819, 4.594, 4.889], [10.831, 4.85, 9.626], [4.298, 0.851, 8.365], [5.341, 6.044, 8.156], [4.66, 9.44, 6.041], [4.723, 3.809, 5.899], [3.075, 6.624, 0.324], [6.715, 1.429, 5.359], [3.649, 0.807, 3.534], [10.278, 4.409, 1.943], [8.516, 6.919, 7.368], [2.389, 6.654, 7.065], [1.827, 1.659, 6.433]], "O": [[1.947, 1.181, 0.436], [10.85, 0.813, 6.049], [9.87, 1.015, 0.72], [4.589, 7.087, 1.806], [8.161, 1.181, 8.66], [4.662, 8.188, 4.229], [10.419, 6.697, 10.528], [3.305, 2.314, 5.134], [4.357, 7.501, 6.794], [8.792, 3.598, 3.233], [4.225, 10.508, 1.772], [0.732, 3.419, 5.628], [9.489, 8.989, 0.767], [3.433, 2.578, 2.395], [8.756, 3.713, 0.349], [5.557, 2.113, 7.05], [7.535, 9.019, 2.936], [1.933, 6.175, 2.002], [0.478, 10.55, 8.945], [8.963, 8.692, 8.65], [7.013, 1.069, 1.835], [6.195, 9.39, 0.164], [0.706, 3.917, 0.419], [7.054, 6.931, 8.994], [3.448, 10.158, 9.532], [5.996, 4.044, 1.429], [2.547, 2.103, 8.365], [1.211, 5.091, 7.996], [6.336, 5.338, 6.31], [5.298, 0.021, 4.6], [8.537, 2.777, 5.935], [4.177, 7.122, 9.558], [1.724, 0.021, 3.549], [6.207, 4.254, 9.199], [10.122, 6.371, 2.748], [3.329, 4.442, 10.53], [6.147, 3.179, 4.379], [3.068, 10.685, 6.736], [10.567, 2.684, 8.789], [7.292, 8.2, 6.212], [9.138, 5.143, 8.383], [3.752, 4.89, 7.375], [10.069, 8.664, 4.664], [9.451, 5.811, 5.755], [5.665, 10.011, 7.929], [1.705, 8.489, 0.435], [1.72, 6.759, 5.09], [3.791, 4.838, 4.162], [0.64, 2.974, 2.993], [8.084, 0.001, 5.864], [5.355, 1.723, 10.012], [7.024, 6.198, 3.691], [1.261, 8.018, 8.081], [7.61, 6.557, 0.882], [9.851, 0.501, 3.412]], "Zn": [[8.251, 9.218, 4.81], [1.014, 1.389, 9.592], [5.988, 6.999, 5.23], [6.108, 5.9, 1.964], [10.568, 4.548, 6.798], [2.703, 10.186, 0.469], [2.703, 3.991, 8.719], [0.361, 7.331, 1.408], [10.723, 6.883, 4.627], [2.156, 3.633, 4.082], [9.277, 2.057, 10.153], [5.658, 0.487, 0.586], [2.406, 3.134, 0.873], [5.045, 3.556, 10.658], [0.211, 10.235, 4.649], [4.875, 3.673, 2.954], [7.585, 2.886, 1.821], [6.729, 2.481, 8.589], [4.919, 8.892, 9.52], [8.413, 7.246, 2.644], [9.595, 1.658, 7.346], [2.039, 9.746, 8.097]]}}, "structure_relaxed_by_dft": {"cubic_cell_side_angstrom": 10.847, "positions_angstrom": {"In": [[0.069, 8.651, 9.734], [0.618, 1.057, 2.033], [7.719, 10.071, 7.734], [10.058, 2.314, 4.523], [7.889, 8.234, 10.517], [5.479, 8.948, 2.379], [8.625, 10.585, 1.846], [3.163, 6.756, 3.574], [7.803, 5.203, 10.114], [7.81, 4.596, 4.884], [10.798, 4.812, 9.622], [4.294, 0.846, 8.351], [5.329, 6.027, 8.154], [4.663, 9.431, 6.03], [4.72, 3.802, 5.889], [3.044, 6.612, 0.322], [6.726, 1.432, 5.355], [3.652, 0.804, 3.533], [10.286, 4.421, 1.95], [8.475, 6.895, 7.359], [2.394, 6.636, 7.06], [1.828, 1.67, 6.421]], "O": [[1.951, 1.178, 0.433], [10.841, 0.817, 6.036], [9.874, 0.986, 0.705], [4.566, 7.085, 1.792], [8.144, 1.169, 8.657], [4.637, 8.195, 4.216], [10.401, 6.671, 10.509], [3.306, 2.315, 5.121], [4.365, 7.485, 6.777], [8.792, 3.611, 3.233], [4.22, 10.496, 1.772], [0.741, 3.427, 5.628], [9.507, 8.958, 0.783], [3.442, 2.57, 2.389], [8.759, 3.707, 0.346], [5.551, 2.109, 7.04], [7.519, 9.018, 2.932], [1.911, 6.152, 2.005], [0.463, 10.531, 8.92], [8.959, 8.668, 8.64], [7.018, 1.066, 1.813], [6.196, 9.374, 0.162], [0.708, 3.897, 0.427], [7.031, 6.93, 8.998], [3.443, 10.141, 9.51], [6.002, 4.049, 1.416], [2.546, 2.091, 8.355], [1.203, 5.098, 8.007], [6.345, 5.332, 6.32], [5.312, 0.028, 4.594], [8.528, 2.786, 5.94], [4.147, 7.098, 9.536], [1.719, 0.034, 3.542], [6.2, 4.253, 9.192], [10.104, 6.364, 2.759], [3.325, 4.446, 10.515], [6.15, 3.176, 4.372], [3.069, 10.679, 6.707], [10.556, 2.674, 8.78], [7.272, 8.2, 6.21], [9.11, 5.132, 8.38], [3.744, 4.873, 7.362], [10.048, 8.652, 4.635], [9.431, 5.814, 5.751], [5.655, 9.997, 7.914], [1.696, 8.474, 0.43], [1.728, 6.749, 5.084], [3.803, 4.841, 4.155], [0.648, 2.974, 2.997], [8.091, 0.007, 5.87], [5.345, 1.72, 9.991], [6.997, 6.194, 3.696], [1.262, 8.005, 8.059], [7.607, 6.553, 0.896], [9.825, 0.516, 3.408]], "Zn": [[8.232, 9.214, 4.804], [1.009, 1.374, 9.585], [5.951, 6.988, 5.231], [6.09, 5.905, 1.961], [10.55, 4.55, 6.798], [2.704, 10.173, 0.46], [2.686, 3.977, 8.709], [0.328, 7.343, 1.41], [10.719, 6.874, 4.629], [2.164, 3.645, 4.067], [9.249, 2.041, 10.143], [5.651, 0.483, 0.573], [2.418, 3.131, 0.867], [5.035, 3.545, 10.643], [0.2, 10.228, 4.636], [4.884, 3.667, 2.942], [7.585, 2.886, 1.824], [6.725, 2.485, 8.577], [4.909, 8.864, 9.499], [8.398, 7.239, 2.665], [9.585, 1.648, 7.342], [2.03, 9.741, 8.057]]}}, "run_times": ["r²SCAN response to a field in our DFT code, 4 runs (99 atoms): 29 to 34 s each on one H100."]}